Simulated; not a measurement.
{"material": "amorphous Sn₃₄Ga₃₃In₃₃ oxide", "nominal_atomic_percent": {"Ga": 12.36, "In": 12.36, "O": 62.55, "Sn": 12.73}, "how_its_cells_were_made": "The learned potential PET-MAD-S 1.6 cooled 6 melts of about 100 atoms (starting temperature 3600 to 4100 K) at 80 to 91 K/ps, with its pressure corrected to DFT's, to 45% of their starting temperature, and then to 300 K in a few ps. VASP, in r²SCAN+rVV10 without spin, then relaxed each glass's atoms and volume at 0 K. Springs kept the hot anions from pairing. So fast a quench leaves more disorder than a real glass has, and the composition may really crystallise or unmix.", "cell": "Number 5 of 6. One cell's values scatter about the glass's.", "atoms_in_the_cell": {"Ga": 12, "In": 12, "O": 62, "Sn": 13}, "structure": {"method": "A learned potential's quench, last relaxed in r²SCAN+rVV10 by our DFT code.", "cubic_cell_side_angstrom": 10.913, "positions_angstrom": {"Ga": [[7.24, 5.87, 4.48], [3.96, 1.24, 8.47], [0.2, 9.32, 9.88], [0.21, 3.27, 1.35], [2.77, 7.33, 5.11], [5.75, 6.84, 10.69], [8.03, 6.52, 1.87], [6.89, 4.41, 8.77], [8.34, 9.01, 0.38], [10.16, 0.45, 1.26], [5.7, 8.5, 3.81], [2.66, 7.13, 10.73]], "In": [[8.17, 9.97, 8.16], [3.03, 2.33, 0.43], [3.72, 5.99, 2.67], [10.58, 5.17, 3.78], [6.08, 4.07, 0.96], [5.42, 1.14, 2.37], [7.78, 1.59, 0.08], [10.78, 1.22, 4.31], [4.99, 9.93, 10.7], [8.26, 3.04, 3.67], [2.33, 3.86, 5.63], [4.72, 9.09, 7.16]], "O": [[3.3, 0.18, 0.4], [10.82, 7.25, 3.54], [2.2, 6.18, 1.29], [10.83, 5.14, 1.67], [1.26, 3.28, 10.52], [4.27, 4.51, 6.67], [3.5, 0.19, 3.16], [9.31, 7.72, 1.31], [7.14, 2.56, 1.99], [6.61, 8.51, 0.13], [1.84, 8.69, 1.85], [1.94, 3.78, 7.75], [8.96, 6.24, 5.55], [0.54, 10.69, 0.1], [8.42, 8.97, 4.32], [5.84, 1.32, 4.56], [8.18, 0.93, 9.04], [6.58, 4.12, 4.5], [3.97, 7.81, 3.79], [1.55, 1.94, 1.85], [9.3, 9.11, 9.7], [7.05, 3.36, 10.19], [2.11, 1.02, 8.49], [8.1, 5.56, 8.0], [4.79, 5.73, 1.0], [3.8, 2.89, 4.56], [0.15, 10.78, 2.76], [0.44, 4.7, 5.62], [1.06, 7.74, 5.81], [9.2, 8.51, 6.96], [9.08, 3.22, 5.85], [3.35, 7.46, 6.9], [8.5, 10.68, 1.05], [4.07, 2.82, 9.49], [3.03, 10.2, 6.16], [1.12, 9.23, 8.26], [6.79, 3.1, 7.4], [6.6, 8.51, 8.1], [9.81, 3.45, 8.42], [8.72, 1.04, 3.95], [5.9, 0.74, 0.37], [7.28, 5.84, 0.38], [2.56, 6.14, 9.13], [5.42, 5.51, 9.2], [6.26, 10.07, 2.93], [8.49, 5.22, 3.13], [7.88, 0.33, 6.5], [4.21, 7.99, 10.4], [10.9, 10.28, 5.49], [6.24, 6.74, 5.75], [2.6, 5.61, 4.35], [9.79, 2.15, 0.67], [5.79, 9.48, 5.42], [1.62, 1.55, 5.51], [4.46, 2.98, 1.72], [6.61, 7.02, 3.06], [0.86, 7.69, 10.47], [4.71, 10.51, 8.71], [10.6, 1.11, 7.68], [10.43, 3.07, 3.29], [4.43, 1.62, 6.76], [10.78, 6.22, 8.06]], "Sn": [[0.44, 7.22, 1.58], [3.6, 0.89, 5.01], [5.48, 3.1, 5.8], [3.68, 4.6, 8.54], [1.24, 10.85, 6.95], [9.83, 4.89, 6.94], [1.45, 7.27, 7.77], [0.7, 2.55, 8.78], [10.14, 8.44, 5.1], [8.61, 2.0, 7.4], [7.34, 10.67, 4.62], [1.96, 10.66, 1.82], [7.66, 7.22, 6.99]]}}, "density": {"method": "The volume that VASP's r²SCAN+rVV10 gave after the learned potential's quench.", "known_error": "It was 4% from the measured density (root mean square) in 45 oxide glasses and dense films.", "g_per_cm3": 6.07}, "thermal_conductivity": {"method": "Calculated by the harmonic theory of Allen and Feldman, in r²SCAN+rVV10 without spin, by our plane-wave PAW DFT code. That relaxed the cell's atoms again at its volume, to 0.003 eV/Å, and found its force constants by perturbation theory, at 500 eV and Γ. They were interpolated to 4×4×4 wavevectors, with the long-ranged forces of the Born charges. A mode's diffusivity sums its couplings to the others by the heat flux, and we gave that sum's delta function a Gaussian's standard deviation of 1.1 meV, which is four spacings of the lower half of the modes. The modes have Bose–Einstein statistics, and the structure is frozen at every temperature. Anharmonicity, the long free paths of sound waves, any electrons' heat and a film's interfaces are left out.", "known_error": "It usually reads low, and it failed its check on films. For about 55 bulk oxide glasses at room temperature, it gave a median 0.8 of the measured value, and 0.65 to 1.1 for eight in ten. About a quarter of those were measured as diffusivities, which we multiplied by our own heat capacities. For 19 oxide and nitride films the median was 0.8 too, but that range was 0.5 to 1.6, and it predicted the changes between one laboratory's films no better than assuming none. In–Zn and In–Ga–Zn oxides read 0.45 to 0.75, and no oxide of Hf or Zr could be checked. Other temperatures are nearly unchecked, and the cold values can be much lower still, as Si₃N₄'s was at 100 K.", "at_300_k_w_per_m_k": 0.725, "along_x_y_and_z_at_300_k_w_per_m_k": [0.738, 0.78, 0.658], "by_temperature_w_per_m_k": {"100 K": 0.408, "150 K": 0.533, "200 K": 0.62, "250 K": 0.682, "300 K": 0.725, "400 K": 0.779, "500 K": 0.809, "600 K": 0.827}}, "dielectric_response": {"method": "Perturbation theory in r²SCAN+rVV10 by our DFT code, on a shifted 2×2×2 mesh, with the ions' part from the harmonic modes at Γ. One soft mode can dominate that part in a cell.", "known_error": "These weren't themselves checked against measurements. In 356 oxide cells both constants were a median 2% above those of a method in VASP, whose static constant erred by about 25% against measured oxides. That one was 1.6 to 1.8 times too high for five of nine films with much La or Zr, and only 0.4 to 0.6 of the four highest measured constants, those of Nb₂O₅, SrTa₂O₆, LaLuO₃ and a bismuth borate.", "electronic_dielectric_constant": 4.01, "static_dielectric_constant": 12.0, "mean_born_charges_e": {"Ga": 2.94, "In": 3.23, "O": -2.02, "Sn": 3.96}}, "run_times": ["r²SCAN+rVV10 relaxation, perturbation theory with a field and Allen–Feldman sums in our DFT code (99 atoms): 611 s on 16 vCPUs (AMD EPYC)."]}